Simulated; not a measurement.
{"formula": "Cu2CoSeO6", "space_group": "C2/c", "property": "electric field gradients and quadrupole couplings", "method": {"name": "r²SCAN+U (U = 3 eV on Cu and 2.3 eV on Co)", "program": "dft", "known_error": "In our tests on 74 crystals, none a known magnet or with a U, 83 quadrupole couplings lay typically 10% from the measured ones, but small ones can be far off, and in four salts with nearly degenerate d orbitals Fe's Mössbauer splittings were mostly 1.6 to 3 times too large."}, "notes": ["The gradients are for atoms at rest. Vzz is the tensor's principal value of largest size. A coupling is the size of eQVzz/h, for the isotope's tabulated quadrupole moment Q (Stone, IAEA, INDC(NDS)-0833, 2021). A site's number counts its element's sites in the structure's order.", "The gradients are those of the magnetic state, whose order, uneven filling of the orbitals or slight distortion can give a site a gradient or an asymmetry that the structure's symmetry forbids. Where it makes a site's atoms differ, the largest is given. An NQR line leaves out the hyperfine field of that order, which would split it.", "The remaining notes are on the crystal's structure and ground state.", "In our tests on ten oxides and oxychlorides of divalent Cu, the gap in r²SCAN with a U missed measured ones by 0.4 eV on average, and was from 1.0 too narrow to 0.4 too wide.", "r²SCAN+U can choose the wrong magnetic order, or give one to a crystal that really has none.", "Where Cu is beyond divalent, the gap and the moments can be false: r²SCAN with a U gave both to LaCuO₃, whose films are paramagnetic metals (Wang et al., arXiv:2504.07369, 2025)."], "caution": "Some of these results are doubtful; see the notes after them.", "structure": {"cell": {"a": 9.682, "b": 8.629, "c": 5.039, "beta": 82.48}, "sites": [["Cu", "8f", 0.2271, 0.1438, 0.2462], ["Co", "4e", 0, 0.4165, 0.25], ["Se", "4e", 0, 0.7773, 0.25], ["O", "8f", 0.1164, 0.2624, 0.0103], ["O", "8f", 0.108, 0.3933, 0.578], ["O", "8f", 0.1093, 0.0929, 0.576]], "relaxed_in": "r²SCAN+U (U = 3 eV on Cu and 2.3 eV on Co)", "starting_structure": "a calculated one from the Alexandria database"}, "values": {"sites": {"Cu": {"Vzz_1e21_V_per_m2": -12.3, "asymmetry": 0.14, "Vzz_axis": "at 87° to its shortest bond (to O)", "isotope": "63Cu", "quadrupole_coupling_size_MHz": 65.6, "highest_NQR_line_MHz": 32.9}, "Co": {"Vzz_1e21_V_per_m2": 10.3, "asymmetry": 0.46, "isotope": "59Co", "quadrupole_coupling_size_MHz": 105, "highest_NQR_line_MHz": 22.0}, "Se": {"Vzz_1e21_V_per_m2": 7.29, "asymmetry": 0.76}, "O1": {"Vzz_1e21_V_per_m2": 11.2, "asymmetry": 0.33, "isotope": "17O", "quadrupole_coupling_size_MHz": 6.95, "highest_NQR_line_MHz": 2.04}, "O2": {"Vzz_1e21_V_per_m2": 8.9, "asymmetry": 0.99, "isotope": "17O", "quadrupole_coupling_size_MHz": 5.51, "highest_NQR_line_MHz": 1.46}, "O3": {"Vzz_1e21_V_per_m2": 17.7, "asymmetry": 0.46, "isotope": "17O", "quadrupole_coupling_size_MHz": 10.9, "highest_NQR_line_MHz": 3.16}}}, "ground_state": {"method": "r²SCAN+U", "program": "dft", "energy_above_hull_meV_per_atom": 133, "magnetic_order": "antiferromagnetic"}, "notes_on_the_results": {"notes": ["Among the atoms of Cu, Vzz lies along 2 different directions.", "By Löwdin's projections, Cu's d orbitals hold 9.30 electrons, and dxy + dx²−y² − (dxz + dyz)/2 − dz² is −0.62, with z along the axis of Vzz. These counts move charge from anions to cations, so they compare only between sites with like neighbours, and to about 0.03 electron. A positive imbalance makes Vzz more positive, but uneven p orbitals, which aren't counted, often outweigh it.", "Where the asymmetry is near 1, Vzz's sign and axis say little.", "The remaining notes are on the crystal's structure and ground state.", "The crystal's relaxation moved far from the starting structure.", "The electrons with a U may settle in several states, and this is the lowest that a search found in this cell."]}, "run_times": {"this_property": ["r²SCAN+U single point with electric field gradients (20 atoms, 196 k-points, spin-polarised): 96 s on 16 vCPUs (AMD EPYC).", "r²SCAN+U single point (20 atoms, 196 k-points, spin-polarised): 91 s on 16 vCPUs (AMD EPYC).", "Together these used 50 vCPU-minutes."]}}